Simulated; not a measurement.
{"step": "Ru(PhEt)(chd)* → Ru(PhEt)* + chd*", "abbreviations": {"PhEt": "ethylbenzene, C8H10", "chd": "1,3-cyclohexadiene, C6H8"}, "face": "Ru(10-11)", "about": "Part of a network of reactions for the thermal atomic layer deposition of Ru on itself. The slab was cut from the crystal at rev-vdW-DF2's lattice (a = 2.711, c = 4.276 Å), and is 6.5 Å thick, with its lowest 50% of atoms held. In rev-vdW-DF2 its surface energy is 10% above that of the lowest face that was tried, (0001). In rev-vdW-DF2's tests of this slab with Cl, CO and an adatom, a finer k-mesh than the energies' moved an energy of adsorption by up to 0.02 eV (1.0%), a wider cell (where the site was the same) by 0.008 eV (0.4%), and more held layers by 0.09 eV (4.8%), where the percentages are of those energies' mean size.", "method": "Plane-wave PAW DFT in our DFT code. rev-vdW-DF2 made the structures and vibrations, from starts that learned potentials proposed, and r²SCAN+rVV10, optB88-vdW and RPBE are single points on those structures. optB88-vdW is close kin to rev-vdW-DF2, so their agreement shows little, and RPBE has no dispersion, so it binds large fragments too weakly. A star marks what is adsorbed. Each fragment is alone in its cell on a clean face, where a film that grows is crowded and rough. Energies are electronic, with no zero-point energy unless they say so. The slab is Ru96, with its lowest 48 atoms held, in a cell of 1.59 nm² by 27.5 Å, with a dipole correction. Its k-mesh is 2×2 shifted for structures and 2×2 shifted for energies, which are extrapolated from a Gaussian smearing of 0.2 eV. Each energy had a search for lower electronic states. rev-vdW-DF2's also tested for a magnet, and the other methods have spin only where it found one. Wavenumbers are with the slab held still, so by the reduced mass the stretch of a bond to one of its atoms is too low, by up to about half where that atom is much the lighter. Reactants and products are each at their lowest found, and apart, from runs that aren't among those timed here. For a metal complex that any cycle doses, a whole silane, H2, O2, O3 and N2O, that is only among the forms in which it lands from the gas. Free molecules and solids were relaxed in rev-vdW-DF2 too, in cells and meshes of their own, and each method has one cutoff for them and the slab. Atoms count as bonded within 1.22 times the sum of their covalent radii plus 0.1 Å, and hollows of different stacking aren't told apart.", "search": "The learned potential PET-MAD began 64 scans, and refined the lowest. Another learned potential climbed from 32 copies of the lowest tops. DFT tried 4 of the lowest paths, and a lower one may exist. Moves between sites and conformers are taken to be faster than the step. One calculator jumped between all these structures, which is the likely cause of any warning on its trajectory's energy.", "known_errors": ["Against 15 barriers of small molecules on Ru, Rh, Ir and NiAl, derived from measurements (three are those of functionals that match molecular beams, one of them RPBE), the mean absolute error was 0.41 eV (46% of the mean size) in rev-vdW-DF2, 0.50 (55%) in r²SCAN+rVV10, 0.35 (39%) in optB88-vdW and 0.16 (18%) in RPBE. On average rev-vdW-DF2 put the 7 from the gas 0.56 eV (77%) too low, the 5 splittings on the surface 0.29 eV (31%) too low and the 3 recombinations 0.28 eV (22%) too high. In rev-vdW-DF2, 29 differences between them of over 0.2 eV (0.87 on average) were 58% off, and 86% had the right sign. So rev-vdW-DF2 missed our pass mark (0.2 eV and 25%, with differences under 50% off and 85% right in sign). RPBE met it. Trends between faces are barely tested. No measured case had a halogen, a precursor or a large ligand, or was on Mo or a silicide.", "In all 26 whole reactions that were checked against tabulated enthalpies (of metal halides, carbonyls and RuO₄), all four methods put the way from the gaseous precursor to the film too far uphill, by a mean 1.6 to 1.9 eV a molecule (47% to 57% of the mean size). Their spread doesn't show this error, and how it's shared among the steps is unknown.", "A random 162 steps were searched again on PET-MAD alone, about three times as hard and from another seed. In rev-vdW-DF2 its top was over 0.1 eV lower (about 14% of a typical barrier) in 24, and that much higher in 11. Only 10 of the lower ones were converged saddles that lead to the products, and those were at most 0.5 eV lower.", "As a test of the program alone, VASP made r²SCAN+rVV10 single points on the same structures for 1099 steps of smaller fragments without spin. Its barriers differed from our DFT code's by a mean 0.004 eV (0.6% of their mean size), and by at most 0.03."], "outcome": "On the lowest proposed path DFT couldn't converge this step's saddle, so the barrier is only an estimate, which may be too high or too low. The top is no stationary point: DFT relaxed it with its reacting coordinates held where PET-MAD's path was highest, and with springs on any other bond within the adsorbate that was about to part. ", "reaction_energy_eV": {"rev-vdW-DF2": -2.94, "r²SCAN+rVV10": -3.22, "optB88-vdW": -2.86, "RPBE": -2.2, "range": "1.02 eV, 36% of their mean size (0.36 eV without RPBE)", "signs": "agree"}, "in_rev-vdW-DF2": {"apart": {"Ru(PhEt)(chd)*": "C to 1 Ru (×5)", "Ru(PhEt)*": "Ru to 4 Ru", "chd*": "C to 2 Ru (×2); H to 1 Ru (×2); C to 1 Ru (×2)"}, "at_the_top": {"bonds_to_the_slab_Å": {"C10–Ru(s)": [2.31], "C12–Ru(s)": [2.4], "C14–Ru(s)": [2.19], "C16–Ru(s)": [2.3], "C18–Ru(s)": [2.31], "C22–Ru(s)": [2.17], "C24–Ru(s)": [2.28, 2.28], "H25–Ru(s)": [1.98]}, "own_bonds_Å": {"C2–C6": 1.52, "Ru1–C9": 2.12, "C6–C9": 1.5, "Ru1–C10": 2.26, "C9–C10": 1.46, "Ru1–C12": 2.22, "C10–C12": 1.47, "Ru1–C14": 2.27, "C12–C14": 1.47, "Ru1–C16": 2.27, "C14–C16": 1.47, "Ru1–C18": 2.31, "C9–C18": 1.45, "C16–C18": 1.47, "C20–C22": 1.47, "C22–C24": 1.46, "C24–H25": 1.15, "C24–C26": 1.53, "C26–C29": 1.55, "C20–C32": 1.35, "C29–C32": 1.51}, "bader_charge_e": -0.45, "bader_charges_e": {"Ru1": 0.4, "C2": 0.02, "C6": 0.04, "C9": -0.05, "C10": -0.16, "C12": -0.18, "C14": -0.17, "C16": -0.18, "C18": -0.15, "C20": -0.03, "C22": -0.17, "C24": -0.23, "C26": 0.03, "C29": 0.05, "C32": -0.06}, "work_function_eV": {"clean": 5.2, "with_it": 3.75}, "d_band_centre_of_the_bonded_atoms_when_clean_eV": -1.37, "moment_of_the_cell_μB": 1.77, "largest_move_of_a_slab_atom_Å": 0.14}}, "notes": ["Ru(PhEt)(chd)* is taken as it lands from the gas, with no full bond from its Ru to the slab. A form with one may be much lower, and may be the one in which it lands on another face.", "Whatever has over nine atoms other than H is in a wider cell than the rest. Each energy is taken against its own cell's clean slab."], "run_times": ["a search for a fragment's poses with the learned potential PET-MAD (129 atoms): 984 s on 16 vCPUs (AMD EPYC).", "a search for a step's saddles with the learned potential PET-MAD (129 atoms): 7,096 s on 16 vCPUs (Intel Xeon).", "rev-vdW-DF2 search for a saddle and its ends in our DFT code, with the learned potential PET-MAD choosing the steps (129 atoms): 29,505 s on 16 vCPUs (AMD EPYC).", "rev-vdW-DF2 relaxation of a slab in our DFT code (96 atoms): 107 s on 16 vCPUs (Intel Xeon).", "rev-vdW-DF2 single point on a slab in our DFT code, with a search for lower electronic states, 3 runs (96 to 129 atoms): 41 to 1,206 s each on 16 vCPUs (AMD EPYC, Intel Xeon).", "r²SCAN+rVV10 single point on a slab in our DFT code, with a search for lower electronic states, 2 runs (96 to 129 atoms): 284 to 4,841 s each on 16 vCPUs (AMD EPYC, Intel Xeon).", "optB88-vdW single point on a slab in our DFT code, with a search for lower electronic states, 2 runs (96 to 129 atoms): 58 to 473 s each on 16 vCPUs (AMD EPYC).", "RPBE single point on a slab in our DFT code, with a search for lower electronic states, 2 runs (96 to 129 atoms): 48 to 328 s each on 16 vCPUs (AMD EPYC).", "searches for saddles and their ends with a learned potential, and not DFT (129 atoms): 53 s on one shared H100.", "rev-vdW-DF2 force constants of an adsorbate by finite differences in our DFT code, 6 runs (129 atoms): 1,716 to 5,681 s each on 16 vCPUs (AMD EPYC, Intel Xeon)."]}